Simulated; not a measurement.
{"formula": "Mn3Rh5B2", "space_group": "P4/mbm", "property": "electric field gradients and quadrupole couplings", "method": {"name": "r²SCAN", "program": "dft", "known_error": "In our tests on 74 crystals, none a known magnet or with a U, 83 quadrupole couplings lay typically 10% from the measured ones, but small ones can be far off, and in four salts with nearly degenerate d orbitals Fe's Mössbauer splittings were mostly 1.6 to 3 times too large."}, "notes": ["The gradients are for atoms at rest. Vzz is the tensor's principal value of largest size. A coupling is the size of eQVzz/h, for the isotope's tabulated quadrupole moment Q (Stone, IAEA, INDC(NDS)-0833, 2021). A site's number counts its element's sites in the structure's order.", "The gradients are those of the magnetic state, whose order, uneven filling of the orbitals or slight distortion can give a site a gradient or an asymmetry that the structure's symmetry forbids. Where it makes a site's atoms differ, the largest is given. An NQR line leaves out the hyperfine field of that order, which would split it.", "The remaining notes are on the crystal's structure and ground state.", "r²SCAN can give a metal moments that are too large, or that the real one lacks, and can choose the wrong order."], "structure": {"cell": {"a": 9.341, "c": 2.896}, "sites": [["Mn", "2a", 0, 0, 0], ["Mn", "4g", 0.1779, 0.6779, 0], ["Rh", "2c", 0, 0.5, 0.5], ["Rh", "8j", 0.0701, 0.2182, 0.5], ["B", "4g", 0.3738, 0.8738, 0]], "relaxed_in": "r²SCAN", "starting_structure": "a guess, made by putting other elements into another crystal's structure, and relaxing or resizing it with learned potentials"}, "values": {"sites": {"Mn1": {"Vzz_1e21_V_per_m2": -0.63, "asymmetry": 0.0, "isotope": "55Mn", "quadrupole_coupling_size_MHz": 5.06, "highest_NQR_line_MHz": 1.52}, "Mn2": {"Vzz_1e21_V_per_m2": 1.35, "asymmetry": 0.8, "isotope": "55Mn", "quadrupole_coupling_size_MHz": 10.7, "highest_NQR_line_MHz": 2.94}, "Rh1": {"Vzz_1e21_V_per_m2": 4.68, "asymmetry": 0.62}, "Rh2": {"Vzz_1e21_V_per_m2": null}, "B": {"Vzz_1e21_V_per_m2": 0.38, "asymmetry": 0.48, "Vzz_axis": "at right angles to c", "isotope": "11B", "quadrupole_coupling_size_MHz": 0.376, "highest_NQR_line_MHz": 0.195}}}, "ground_state": {"method": "r²SCAN", "program": "dft", "energy_above_hull_meV_per_atom": 0, "magnetic_order": "antiferromagnetic"}, "notes_on_the_results": {"notes": ["In 10²¹ V/m², Vzz comes out as +1.87 (asymmetry 0.70) at Rh2. That isn't given as a value, since it changes much with the k-points.", "By Löwdin's projections, B's p orbital along the axis of Vzz holds 0.86 electrons, and the two across it 0.86 each on average. These counts move charge from anions to cations, so they compare only between sites with like neighbours, and to about 0.03 electron. In our tests an imbalance of under 0.2 electron followed the gradient poorly.", "At Mn1, Mn2 and Rh1, a coarser mesh of k-points may change the gradient by up to a quarter, or by 0.04 × 10²¹ V/m² where it is small."]}, "run_times": {"this_property": ["r²SCAN single point with electric field gradients, 2 runs (40 atoms, spin-polarised): 48 s (175 k-points) and 2.2 min (192 k-points) on 16 vCPUs (AMD EPYC).", "r²SCAN single point (40 atoms, 180 k-points, spin-polarised): 4.2 min on 16 vCPUs (Intel Xeon).", "Together these used 1.9 vCPU-hours."]}}